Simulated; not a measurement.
{"film": "amorphous In–Ga–Zn oxide (In:Ga:Zn = 2:3:1)", "defect": "one F in place of an O", "series": "F atoms in place of O in amorphous In–Ga–Zn oxide (In:Ga:Zn = 2:3:1), from site to site", "method": "Plane-wave PAW DFT in our DFT code, at the one k-point (¼, ¼, ¼) and at the film's own fixed lattice. r²SCAN found the structures, with the middle of a smooth cutoff at 330 eV in the searches and then at 540 eV. HSE06, DD-PBE0 and HISS are single points at those structures, at 510 eV. DD-PBE0 has 1/ε∞ = 0.282 of exact exchange, by the film's calculated ε∞, and HISS is a double range-separated hybrid. An even number of electrons was relaxed without spin, and then tested for a lower magnetic state in r²SCAN, but not in the hybrids. \"HSE06, relaxed\" is no single point, but has each structure converged again in HSE06. At each charge DFT relaxed starting structures about the site. Where a first round of those gave a form of the wanted sort, with an even number of electrons, a learned potential proposed more. The lowest form of that sort was taken, which needn't be the lowest in the cell. Where hops were searched, it then settled, step by step, into any lower minimum that it reaches with its charge kept, either over less than 0.2 eV or, if that minimum is no hop away, by a way no higher than its lowest hop. The film wasn't annealed about it. At +1 it's the ion F⁻ at the chosen O's site, or within 2.5 Å of it. At −1, r²SCAN searched for a form that traps two further electrons on metals, of which one lies within 4.2 Å of that site or of the ion. Where there is none, or the level (+1/−1) lies over the conduction edge, it's a shallow donor as far as this search shows, and any such trap is at most metastable. Its starts had the ion at or beside its site, so that form and level are for an ion that has had no time to diffuse away. Parting into a neutral vacancy and a distant ion is often lower, and is estimated apart, where both were calculated. That adds the vacancy's formation energy to that of the added ion that is its cell's lowest in r²SCAN, with no interaction or barrier. Charge 0 wasn't searched, since all three traps of one electron that we tested gave it to the band in a larger cell. A formation energy has the Fermi level at the same method's conduction edge, counts F from ½F₂ and O from ½O₂ at rest, and has Kumagai and Oba's correction for a charge's images. A level (q/q′) is the Fermi level at which those charges' lowest forms tie. Unless they say otherwise, levels are counted from the same method's conduction edge in the perfect cell, with its atoms at rest, so a positive one is in the band. The valence edge is that cell's highest filled level, and a level under it means that the holes would rather be in the band. Two charges' forms may lie at different places, and what is calculated from both then includes the energy of that move. The edges are from a 2×2×2 mesh through Γ. Electrons that spread over more than a quarter of the atoms are the band's, and give no value. Atoms' charges and spins, lengths and harmonic wavenumbers are r²SCAN's, the last with all but the defect's own atoms held. A free energy adds the ideal gases, those atoms' modes and an O₂'s spin states, less the chosen O's three modes for each O of the film that those atoms include or replace, and no other change in the film's vibrations or edges. To see whether the glass itself had relaxed, each of r²SCAN's forms was undone and relaxed, which can miss a gain. A form one hop away wasn't, and may include one. It's the end of a hop that was recorded, and others may end lower. In, Ga and Zn count as bonded to O, F or N within 2.65, 2.35 and 2.5 Å, and to Cl within 0.35 more. Two anions are bonded within 2.1 Å, or 2.3 with Cl. A metal's count of O leaves out an added O₂. Its bond to O is broken or made if it passes that length by 0.15 Å on both sides. Coordinates are in Å from the middle of the defect's anions, or from the O that has most of a lone hole, as are a form's distances to the chosen site and to other forms. The film's change leaves out any atom that is added or taken out, with its bonds.", "film's_making": "The film is modelled by 8 cubic, periodic and stoichiometric cells of 174 atoms, with no surface and no hydrogen of their own. A learned potential cooled each from a melt, at 10 K/ps from 1,900 to 700 K, at no pressure. r²SCAN relaxed the cells to zero pressure, though a cube keeps a shear stress of about 1 GPa, and aged them: it put a vacancy (neutral, and +2) or a proton at each O, or a hydride beside each metal atom, relaxed, undid that and relaxed again, and kept any form that was over 0.04 eV lower with no O–O or metal–metal bond. A wider search can still find lower ones. A sputtered or ALD film isn't made so, and its structure may differ.", "known_errors": "At 30 sites of ten such defects in three compositions, r²SCAN's search was repeated with up to twice the starts and other random shakes. Of their 55 forms, 51 kept their energy within 0.05 eV. The other four differed by 0.3 to 0.5 eV (20 to 35% of r²SCAN's mean gap), two each way, so a search can miss a lower form. The two that fell were among the five traps beside F or Cl, so the level (+1/−1) may well be too high, there by 0.15 eV. In cells four times as large, relaxed again in r²SCAN at the lower cutoff and with no new search, 55 formation energies moved by 0.13 eV, and 39 levels by 0.12 (root mean squares; both about 9% of that gap). Those of charged added O, of two holes and of two trapped electrons moved by up to 0.5. At the same structures, 16 r²SCAN levels differed in VASP by 0.04 eV, and 47 formation energies by 0.08 (root mean squares; 3 and 6% of that gap). From each method's conduction edge, 27 two-electron levels of added O, and of N, F or Cl in an O's place, lay on average 0.60 eV higher in r²SCAN than in the RPA with G₀W₀'s edge, and 0.42 higher in HSE06 (20 and 14% of G₀W₀'s gap). DD-PBE0's and HISS's differed from the RPA's by 2 and 4% of it (root mean squares).", "lab_check": "No energy or level of this defect in an amorphous film was compared with a measurement, so those and their trends with composition are unchecked. In crystals, the enthalpies of making ZnF₂ and GaF₃ from their metals' oxides and F₂, with O₂ given off, were compared with measured ones, at 298 K and with r²SCAN's harmonic modes. HSE06's were 2.5% off (0.05 eV for each F; a root mean square), within our bar of 0.2 eV, r²SCAN's and DD-PBE0's 3%, and HISS's 6%. In crystalline In₂O₃ and ZnO, r²SCAN's search found no form that traps further electrons. That agrees with measured films of In₂O₃ and (Mg,Zn)O, in which F is a shallow donor, though most of their F gives no carrier. HSE06's gap of amorphous InGaZnO₄ is 21% under measured ones, and DD-PBE0's and HISS's are 8 to 9% over.", "cell": {"atoms": "In24 Ga36 Zn12 O102", "side_Å": 12.92, "film's_density_g/cm³": 5.81}, "site": "cell 8, site 137 (In2Ga2), an O that was chosen at random, apart from its cell's others", "that_O_in_the_perfect_film": {"its_metals_(and_how_many_O_each_has)": "Ga at 1.94 Å (5 O), Ga at 2.06 Å (5 O), In at 2.23 Å (5 O), In at 2.37 Å (6 O)", "Bader_charge_e": -1.32, "electron's_potential_energy_over_the_mean_at_O_eV": -0.22, "atoms_within_3.5_Å_of_it_xyz": "O 0.00 0.00 0.00; Ga -0.99 -1.40 -0.91; Ga 0.81 1.02 -1.59; In -1.86 0.95 0.78; In 2.17 -0.76 0.53; O -0.17 -0.47 -2.52; O 2.44 0.99 -0.64; O -2.61 -0.50 -0.71; O -1.29 -2.64 0.75; O 1.99 -1.99 -1.23; O -2.07 2.13 -0.97; O 1.28 -2.05 1.98; O -1.02 2.16 2.20; O 0.39 2.86 -1.88; O 2.62 0.59 2.19; In 1.06 1.90 2.70"}, "cell's_gap_eV": {"r²SCAN": 1.4, "HSE06": 2.5, "DD-PBE0": 3.52, "HISS": 3.47, "HSE06, relaxed": 2.58}, "calculated_static_permittivity_in_the_correction": 12.9, "charges": [{"charge": "+1", "starting_structures": "23", "it_is": "a fluoride ion", "its_anions": [{"atom": "F", "its_metals_(and_how_many_O_each_has)": "Ga at 1.98 Å (4 O), In at 2.28 Å (4 O), In at 2.56 Å (5 O)", "Bader_charge_e": -0.81}], "from_the_chosen_site_Å": 0.51, "film's_change": {"furthest_move": "O by 0.39 Å"}, "atoms_within_3.5_Å_xyz": "F 0.00 0.00 0.00; Ga -0.88 -1.25 -1.27; In -1.86 1.21 0.51; In 2.48 -0.63 0.18; O -2.45 -0.31 -1.02; O 0.03 -0.13 -2.68; O -1.07 -2.48 0.35; O 2.36 1.17 -0.85; Ga 1.14 1.34 -2.18; O 1.52 -1.87 1.59; O -0.80 2.34 1.83; O -1.87 2.25 -1.30; Ga -2.07 -1.83 1.80; O 2.28 -1.76 -1.62; O -2.87 -0.17 1.71; In 1.29 2.09 2.32; Ga 1.01 -1.04 3.11; O 2.83 0.72 1.87", "its_own_atoms'_wavenumbers_cm⁻¹": [350, 264, 224], "formation_energy_eV": {"r²SCAN": -0.98, "HSE06": -0.83, "DD-PBE0": -0.44, "HISS": -0.59, "HSE06, relaxed": -0.77}, "of_which_the_images'_correction_in_r²SCAN_eV": 0.09, "to_add_for_a_free_energy_eV": {"against": "1 bar of F₂ and 0.2 bar of O₂", "250 °C": -0.09, "400 °C": -0.12}}, {"charge": "−1", "starting_structures": "43, of which 27 shared their charge with a band, or had no bond to hold it", "it_is": "a fluoride ion, with two electrons trapped near it", "its_anions": [{"atom": "F", "its_metals_(and_how_many_O_each_has)": "Ga at 1.96 Å (4 O), In at 2.25 Å (4 O)", "Bader_charge_e": -0.82}], "trapped_electrons": {"of_the_highest_filled_level": "In with 3 O has 24% (and gains 0.73 e), Ga with 4 O has 16% (and gains 0.43 e)", "closest_of_those_metals": "In–Ga at 2.73 Å, against 3.33 in the perfect film"}, "from_the_chosen_site_Å": 0.5, "film's_change": {"furthest_move": "O by 1.68 Å", "move_over_0.5_Å": "5 O, 1 In, 1 Zn and 1 Ga", "bonds_broken": "4 In–O, 1 Ga–O and 2 Zn–O", "bonds_made": "2 In–O, 3 Ga–O and 3 Zn–O"}, "atoms_within_3.5_Å_xyz": "F 0.00 0.00 0.00; Ga -0.74 -1.36 -1.20; In -1.84 1.18 0.52; Ga 1.30 1.15 -1.88; O -2.34 -0.37 -1.06; O 2.38 1.02 -0.39; O 0.21 -0.26 -2.62; In 2.45 -1.00 0.52; O -0.96 -2.52 0.36; O -0.66 2.27 1.80; O -1.67 2.21 -1.32; O -2.70 -0.30 1.73; Ga -1.87 -1.96 1.86; O 2.29 -1.89 -1.42; In 1.44 2.02 2.24", "its_own_atoms'_wavenumbers_cm⁻¹": [381, 288, 204], "trapped_electrons'_Kohn–Sham_level_from_the_conduction_edge_eV": {"r²SCAN": -0.74, "HSE06": -1.38, "DD-PBE0": -2.29, "HISS": -1.97, "HSE06, relaxed": -1.46}, "formation_energy_eV": {"r²SCAN": 0.91, "HSE06": 0.8, "DD-PBE0": 0.41, "HISS": 0.7, "HSE06, relaxed": 0.76}, "of_which_the_images'_correction_in_r²SCAN_eV": 0.1, "to_add_for_a_free_energy_eV": {"against": "1 bar of F₂ and 0.2 bar of O₂"}}], "between_the_charges'_forms_in_r²SCAN_Å": {"+1 and −1": 0.3}, "levels_from_the_conduction_edge_eV": {"(+1/−1)": {"r²SCAN": 0.94, "HSE06": 0.81, "DD-PBE0": 0.43, "HISS": 0.65, "HSE06, relaxed": 0.77}}, "stablest_of_these_charges_at_the_conduction_edge,_before_any_hop": {"r²SCAN": "+1", "HSE06": "+1", "DD-PBE0": "+1", "HISS": "+1", "HSE06, relaxed": "+1"}, "those_methods_agree_on_it": true, "formation_energy_of_this_site's_bare_vacancy,_before_any_settling_elsewhere,_by_charge_eV": {"+2": {"r²SCAN": 3.72, "HSE06": 3.89, "DD-PBE0": 4.78, "HISS": 4.9, "HSE06, relaxed": 4.0}, "0": {"r²SCAN": 4.18, "HSE06": 3.94, "DD-PBE0": 4.01, "HISS": 4.33, "HSE06, relaxed": 3.95}}, "energy_of_filling_it_from_½F₂,_with_electrons_at_the_conduction_edge_eV": {"from charge 0 to +1": {"r²SCAN": -5.15, "HSE06": -4.77, "DD-PBE0": -4.44, "HISS": -4.92, "HSE06, relaxed": -4.72}, "from charge +2 to +1": {"r²SCAN": -4.7, "HSE06": -4.71, "DD-PBE0": -5.21, "HISS": -5.49, "HSE06, relaxed": -4.77}}, "if_it_parts_into_that_vacancy_and_a_distant_ion": {"added_ions_compared_in_this_cell": 2, "formation_energy_of_the_lowest_at_−1_eV": {"r²SCAN": -3.22, "HSE06": -3.09, "DD-PBE0": -3.56, "HISS": -3.68, "HSE06, relaxed": -3.11}, "its_sum_with_the_neutral_vacancy's_eV": {"r²SCAN": 0.95, "HSE06": 0.85, "DD-PBE0": 0.45, "HISS": 0.65, "HSE06, relaxed": 0.85}, "that_sum_over_the_searched_form_at_−1_eV": {"r²SCAN": 0.04, "HSE06": 0.05, "DD-PBE0": 0.03, "HISS": -0.05, "HSE06, relaxed": 0.08}, "level_(+1/−1)_with_that_sum,_from_the_conduction_edge_eV": {"r²SCAN": 0.97, "HSE06": 0.84, "DD-PBE0": 0.44, "HISS": 0.62, "HSE06, relaxed": 0.81}}, "notes": ["In r²SCAN, HSE06, DD-PBE0, HISS and relaxed HSE06 it's a shallow donor here, unless the ion can leave its site behind, and this form at −1 is at most metastable."], "note_on_the_runs": "A run of rough relaxations has up to four, with the time of all and the steps of the longest.", "run_times": ["rough r²SCAN relaxations of a search, in our DFT code, 29 runs (174 atoms): 93 to 3,488 s each on 4 vCPUs (AMD EPYC, Intel Xeon).", "relaxations with a learned potential, and not DFT (174 atoms): 6 s on one shared H100.", "r²SCAN relaxation and single point, in our DFT code, 3 runs (174 atoms): 219 to 622 s each on 8 vCPUs (AMD EPYC, Intel Xeon).", "single points in HSE06, DD-PBE0, HISS, with the search for lower states, in our DFT code, 3 runs (174 atoms): 40 to 42 s each on one H100.", "HSE06 relaxation and single point, in our DFT code, 3 runs (174 atoms): 24 to 25 s each on one H100.", "r²SCAN force constants by finite differences, in our DFT code, 3 runs (174 atoms): 455 to 469 s each on 8 vCPUs (Intel Xeon).", "the molecule F₂ in each method, with its modes, in our DFT code (2 atoms): 118 s on 8 vCPUs (AMD EPYC).", "the molecule O₂ in each method, in our DFT code (2 atoms): 42 s on one H200.", "single points in r²SCAN, HSE06, DD-PBE0, HISS, with the search for lower states, in our DFT code (174 atoms): 132 s on one H100.", "single points in HSE06, with the search for lower states, in our DFT code (174 atoms): 39 s on one H100."]}